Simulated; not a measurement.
{"formula": "Hf2NbC2", "space_group": "C2/c", "property": "optical response and colour of a metal", "method": {"name": "r²SCAN", "program": "dft", "known_error": "In our tests on 21 metals, its reflectance near 633 nm missed the measured one by 4 percentage points in the median, but by 19 to 28 in copper, TiN and AuAl₂, and in an earlier test by 38 in VN."}, "notes": ["The spectrum is that of independent particles, without local fields or spin–orbit coupling. The free electrons' damping isn't calculated, but taken as 0.1 eV. The transitions between bands are smeared by 0.1 eV, and their lifetimes, which would smooth peaks and dips, are left out.", "A reflectance is a flat surface's at normal incidence, and the colour is that of its mirror reflection in daylight. They and ε are means over polarisations. The film is free-standing and has that mean ε, and the sunlight is AM1.5G. The sphere is far smaller than the wavelength, and a value for a range is a mean over photon energy.", "The lowest plasmon is taken as the first energy at which ε₁ rises through zero with an ε₂ under 2, or under 5 if that zero is sharp. The strongest peak of energy loss can lie far higher. Over 8 eV ε₁ often grazes zero, so the plasmon can be many eV wide, and another zero could have counted. Its energy hasn't been tested against measurement."], "structure": {"cell": {"a": 5.554, "b": 9.823, "c": 5.548, "beta": 108.13}, "sites": [["Hf", "4e", 0, 0.0747, 0.25], ["Hf", "4e", 0, 0.7525, 0.25], ["Nb", "4e", 0, 0.4387, 0.25], ["C", "8f", 0.2449, 0.4162, 0.0005]], "relaxed_in": "r²SCAN", "starting_structure": "a calculated one from the Alexandria database"}, "values": {"unscreened_plasma_energy_of_free_electrons_eV": 3.7, "least_unscreened_plasma_energy_over_polarisations_eV": 3.13, "polarisation_of_plasmon_and_onset": "in the direction in which the crystal conducts best", "lowest_plasmon_eV": 19.86, "interband_onset_eV": null, "reflectance_percent": {"450 nm": 42, "550 nm": 42, "633 nm": 46, "650 nm": 47}, "permittivity_at_633_nm": {"ε1": 3.5, "ε2": 14}, "interband_ε2": {"0.5 eV": 47, "0.75 eV": 29, "1 eV": 22, "1.25 eV": 18, "1.5 eV": 17, "2 eV": 14, "3 eV": 12, "5 eV": 11}, "colour_CIELAB": {"L*": 71, "a*": 4, "b*": 1, "C*": 4}, "sunlight_absorbed_by_an_opaque_piece_percent": 50, "daylight_through_a_10_nm_film_percent": 33, "width_of_hyperbolic_range_eV": 0.0, "absorption_of_a_small_sphere_in_water_um2_per_um3": {"400 to 700 nm": 15, "700 to 1350 nm": 6.7}, "mean_interband_ε2_from_800_to_2500_nm": 24}, "ground_state": {"method": "r²SCAN", "program": "dft", "energy_above_hull_meV_per_atom": 79, "magnetic_order": "none"}, "notes_on_the_results": {"notes": ["The DFT code found the electrons' ground state again for the spectrum, with its own PAW datasets, at the structure that an earlier build had relaxed. The spectrum's ε₁ includes, at each photon energy, the part from the empty bands above those that are summed, and from the atoms' cores where their datasets allow that.", "The free electrons' plasma energy is 3.70 eV (4.3 at 51° from a, 3.6 along b and 3.1 at 33° from c). The plasmon is given for light polarised in the direction in which the crystal conducts best. That polarisation's ε₁ first rises through zero at 1.36 eV, but with an ε₂ of 19 that is too damped to count as a plasmon. The lowest zero that is sharp, or has little loss, is the plasmon at 19.86 eV.", "For light polarised in the direction in which the crystal conducts best, the ε₂ of the transitions between bands is already over 1 at 0.3 eV, the lowest energy that is looked at, so no onset is given. A clear window, in which it stays under 1 just above the plasmon, is looked for only where the plasmon lies under 5 eV.", "At 633 nm, by axis, ε is −0.40 + 13i along b, 0.19 + 15i at 48° from a and 11 + 15i at 30° from c. Depending on the polarisation, the reflectance runs from 43 to 49%, a contrast of 6 points.", "The absorption of a small sphere of it in water has no strong, clear peak between 0.5 and 5 eV, but rises to 40 μm² per μm³ by 5 eV. The sphere's plasmon needs ε₁ near −3.5 and a small ε₂.", "From 6.30 eV to 7.54 eV, ε₁ is negative for one polarisation and positive for another, and that is the widest of several such stretches. But to count as hyperbolic it has to be larger in size than ε₂ in both, and no such range is 0.05 eV wide. Within that stretch it comes nearest at 7.01 eV, where ε is −1.7 + 8.5i at 31° from a and 1.3 + 6.5i along b.", "ε₁ only grazes zero at the plasmon of 19.86 eV, so a small change in ε₁ would remove that crossing. At energies just above the plasmon it stays under 0.02, and it turns negative again at 20.04 eV. Its widest positive stretch after that is from 20.66 eV to the spectrum's end, at 24.00 eV."]}, "run_times": {"this_property": ["r²SCAN single point with independent-particle optics (10 atoms, 8×8×8 k-mesh, 77 empty bands, k·p interpolation between the k-points): 2.2 min on 16 vCPUs (Intel Xeon)."]}}